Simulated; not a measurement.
{"formula": "CsMnF3", "space_group": "P6_3/mmc", "property": "magnetic ordering temperature, exchange couplings and magnons", "method": {"name": "r²SCAN+U (U = 1.7 eV on Mn) fit to collinear orders' energies, with a classical Monte Carlo", "program": "The DFT code and UppASD 6.0.2", "known_error": "On oxides and fluorides with a U it was mostly too low, and came within a quarter of the measured ordering temperature for 7 of 9 in our first test but only 1 of 11 in a second, where it gave 0.1 to 2 times the measured one, and it was far too high for a ferromagnetic iodide."}, "notes": ["The couplings are from the energies of collinear orders, with the relaxed crystal held. 12 runs were made, in cells of up to 60 atoms. The k-meshes have 12 to 32 points.", "The magnons are from linear spin-wave theory without anisotropy.", "The Curie–Weiss temperature is much rougher than an ordering temperature, and can have the wrong sign where couplings compete.", "A coupling's neighbours are the number of such pairs that an atom of its first site has, on average.", "With the same couplings, quantum spins S would have mean-field and Curie–Weiss temperatures (S + 1)/S times as large as these classical ones.", "With a U the couplings and magnons may still be too strong. Classical spins order too low, which can hide that in the temperature.", "An element's sites are numbered as they come in the structure.", "The remaining notes are on the crystal's structure and ground state.", "In our tests on five chlorides and bromides, the gap in r²SCAN with a U was up to 1.5 eV too narrow. We have tested no fluoride, whose gap may be several eV too narrow.", "r²SCAN+U can choose the wrong magnetic order, or give one to a crystal that really has none."], "structure": {"cell": {"a": 6.235, "c": 15.131}, "sites": [["Cs", "2b", 0, 0, 0.25], ["Cs", "4f", "1/3", "2/3", 0.0975], ["Mn", "2a", 0, 0, 0], ["Mn", "4f", "1/3", "2/3", 0.6515], ["F", "6h", 0.5222, 0.0444, 0.25], ["F", "12k", 0.1654, 0.3308, 0.5791]], "relaxed_in": "r²SCAN+U (U = 1.7 eV on Mn)", "starting_structure": "a calculated one from the Materials Project"}, "values": {"neel_temperature_K": 42, "mean_field_temperature_K": 69, "curie_weiss_temperature_K": -70, "model_keeps_the_order": true, "magnon_bandwidth_meV": 9.3, "fastest_magnon_speed_km_per_s": 1.9, "slowest_magnon_speed_km_per_s": 1.4, "mean_spins_with_what_they_induce_μB": {"Mn1": 5.0, "Mn2": 5.0}, "chief_couplings": [{"pair": "Mn2–Mn2", "distance_Å": 2.98, "neighbours": 1, "spins": "opposed", "J_meV": -2.21}, {"pair": "Mn2–Mn2", "distance_Å": 5.83, "neighbours": 3, "spins": "parallel", "J_meV": -0.1}, {"pair": "Mn2–Mn2", "distance_Å": 6.23, "neighbours": 6, "spins": "parallel", "J_meV": -0.02}, {"pair": "Mn1–Mn2", "distance_Å": 4.27, "neighbours": 6, "spins": "opposed", "J_meV": -4.03}, {"pair": "Mn1–Mn2", "distance_Å": 6.38, "neighbours": 6, "spins": "parallel", "J_meV": -0.01}, {"pair": "Mn1–Mn1", "distance_Å": 6.23, "neighbours": 6, "spins": "parallel", "J_meV": -0.09}]}, "measured": ["The measured magnetic order is antiferromagnetic, at low temperature (quoted by Higuchi and Kuwata-Gonokami, Nature Communications, 2016).", "The measured Néel temperature is 53.5 K (quoted by Friebely and Ince, Lincoln Laboratory Reference Bibliography 33, 1968).", "A real order can be non-collinear, or repeat over a longer distance than any of the few arrangements that are calculated.", "Measured: Curie-Weiss temperature -91 K.", "Measured: Néel temperature 53.06 K (heat capacity).", "Measured: Néel temperature 53.5 K (initial magnetic susceptibility)."], "ground_state": {"method": "r²SCAN+U", "program": "dft", "energy_above_hull_meV_per_atom": 0, "magnetic_order": "antiferromagnetic"}, "notes_on_the_results": {"notes": ["They are fitted to E = −Σ J e·e over pairs of unit vectors, so a positive J favours parallel spins. There are 7 couplings, out to 6.9 Å, which take in those of longer bonds. Of the couplings, 1 is too small to tell from none, and taken as none. The fit misses the energies by 0.01 meV per spin, where those energies span 18 meV per spin.", "All of one atom's couplings add up to: Mn1 +23.6, Mn2 +13.8 meV. In such a sum each counts as positive where it favours this order. In the model, parallel spins lie 18 meV per spin above this order, with the structure held.", "In the model this order is stable against every small turn, so no spiral, canting or other order lies lower."]}, "run_times": {"this_property": ["r²SCAN+U single point, 5 runs (30 atoms, 32 k-points, spin-polarised): 35 to 44 s each on 4 vCPUs (AMD EPYC), summing to 3.1 min.", "r²SCAN+U single point, 7 runs (60 atoms, 12 k-points, spin-polarised): 15 to 31 s each on 16 vCPUs (AMD EPYC), summing to 2.4 min.", "UppASD, classical Heisenberg Monte Carlo temperature scan with the model's ground state and spin waves (6 spins and 50 couplings per cell, supercells of some thousands of spins): 19 s on 16 vCPUs (Intel Xeon).", "Together these used 56 vCPU-minutes."]}}